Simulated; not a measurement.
{"formula": "YInO3", "space_group": "P6_3cm", "property": "vacancy", "of": {"defect": "Y vacancy", "site": ["Y", "2a", 0, 0, 0], "charge": 0}, "method": {"name": "r²SCAN supercell, relaxed in a fixed cell", "program": "dft", "known_error": "In 25 pure metals the vacancy's energy was 0.3 eV from the measured one on average and up to 1.1 eV off, and five vacancies other than O's in compounds with a gap were 0.2 to 1.1 eV too low; no alloy or metallic compound was checked, and of magnetic compounds only two oxides, whose O vacancies were 0.3 and 0.9 eV too high."}, "notes": ["It is in a supercell of 90 atoms that repeats every 10.9 Å.", "In the compound the chemical potential of Y is at most its element's, and wherever it is lower, the vacancy costs less by as much.", "Only the neutral defect was calculated, though in a crystal with a gap a charged one may cost less.", "An element's sites are numbered in the order in which the structure lists them.", "The remaining notes are on the crystal's structure and ground state.", "The gap in r²SCAN is typically 20 to 30% too narrow, by our tests."], "caution": "The crystal's structure or ground state is in some doubt; see the notes after the results.", "structure": {"cell": {"a": 6.288, "c": 12.27}, "sites": [["Y", "2a", 0, 0, 0], ["Y", "4b", "1/3", "2/3", 0.0356], ["In", "6c", 0.3334, 0, 0.2702], ["O", "2a", 0, 0, 0.3022], ["O", "4b", "1/3", "2/3", 0.2422], ["O", "6c", 0.3059, 0, 0.0991], ["O", "6c", 0.3622, 0, 0.4397]], "relaxed_in": "r²SCAN", "starting_structure": "a measured one from the Crystallography Open Database"}, "values": {"formation_energy_with_its_atom_put_in_its_element_eV": 14.33, "the_same_with_no_atom_moved_eV": 16.13, "element_as": "hcp Y (space group P6_3/mmc, ferromagnetic in r²SCAN, unlike the real metal; the moments lower that metal by about 40 meV per Y atom)", "change_of_net_moment_muB": 1.0}, "ground_state": {"method": "r²SCAN", "program": "dft", "energy_above_hull_meV_per_atom": 4, "magnetic_order": "none"}, "notes_on_the_results": {"notes": ["Of the sites that DFT relaxed, the cheapest is Y1.", "Relaxing moves the nearest atoms: 7 O by between 0.37 Å inwards and 0.58 Å outwards. That counts only the distance from the site, and the whole move is up to 1.04 Å. The distances that shorten by 0.4 Å or more, to under 3.6 Å, are 1 O–O from 3.33 to 1.32 Å, 1 O–Y from 3.71 to 3.31 Å, 2 O–Y from 4.18 to 3.37 Å, 1 O–Y from 4.08 to 3.58 Å, 2 In–O from 4.07 to 3.22 Å, 2 In–O from 4.05 to 3.58 Å and 4 more, which may include new bonds.", "The crystal's gap in r²SCAN is 2.64 eV, and the vacancy leaves 1.0 empty states in it, about 1.5 eV above the valence band. Its filled levels lie up to about 0.3 eV above the valence band.", "A learned potential (PET-OMat) gave DFT its first guesses. It also pushed the atoms around this vacancy to look for other minima, and the lowest that it reached in that way led DFT to the form that counts. Such a search can miss a still lower one. Eight further starting structures for DFT had a new bond between two of the vacancy's anions. Those gave no clearly lower form. Also relaxed: Y2 from a starting structure with bonded anions, 0.16 eV higher (its largest move is O's 1.57 Å and its shortest new contact is O–O at 1.34 Å); Y2 from a starting structure with bonded anions, 0.28 eV higher (its largest move is O's 1.41 Å and its shortest new contact is O–O at 1.32 Å); Y1 from a starting structure with bonded anions, 0.29 eV higher (its largest move is O's 1.47 Å, its shortest new contact is O–O at 1.34 Å and its highest filled level lies about 0.3 eV above the valence band); Y2 from a pushed guess, 0.39 eV higher; Y2 from the undistorted crystal, 0.84 eV higher; Y2 from its first guess, 0.90 eV higher; Y1 from its first guess, 0.97 eV higher; Y1 from a starting structure with bonded anions, 1.47 eV higher; Y2 from a starting structure with bonded anions, 1.70 eV higher; Y1 from a starting structure with bonded anions, 2.07 eV higher.", "The remaining notes are on the crystal's structure and ground state.", "Learned potentials relaxed some other structures of this formula and put them higher, and DFT didn't calculate them, so one may still be lower."]}, "run_times": {"this_property": ["The learned potential PET-OMat, relaxations of a supercell with a vacancy (89 atoms, 2 defect positions): 72 s on 16 vCPUs (AMD EPYC).", "r²SCAN relaxation in a fixed cell, 27 runs (2×2×2 k-mesh): from 27 s (89 atoms, 4 steps) to 3.8 min (89 atoms, spin-polarised, 13 steps) on 16 vCPUs, summing to 41 min.", "r²SCAN single point, 33 runs (89 atoms, spin-polarised): from 23 s (2×2×2 k-mesh) to 2.2 min (3×3×3 k-mesh) on 16 vCPUs (AMD EPYC), summing to 32 min.", "r²SCAN single point, 2 runs (30 atoms): 19 s (24 k-points) and 24 s (81 k-points) on 4 vCPUs (Intel Xeon 6975P-C).", "Together these used 20 vCPU-hours.", "Its runs, timed or not, include those on the perfect crystal, but not any shared ones behind its element's energy."]}}